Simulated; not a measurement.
{"formula": "SrP2", "space_group": "P2_1/c", "property": "refractive index and optical absorption", "method": {"name": "r²SCAN by independent particles, moved to HSE06's gap, without excitons, local fields, phonons or spin–orbit coupling", "program": "dft", "known_error": "In our tests on 54 crystals with direct gaps over 1.2 eV, it missed the refractive index measured below the gap by 3% on average, while Abbe numbers were about a quarter too high, and absorption near the edge was often only half the measured."}, "notes": ["The onsets share the error of HSE06's gap. In our tests on 150 semiconductors to which it gave 1 to 4 eV, HSE06 missed the measured gap by 0.3 eV on average, and was up to about 1 eV too narrow in ionic ones.", "Coordinates of k are in the reciprocal axes of the conventional cell."], "caution": "Some of these results are doubtful; see the notes after them.", "structure": {"cell": {"a": 6.153, "b": 11.945, "c": 7.502, "beta": 126.83}, "sites": [["Sr", "2a", 0, 0, 0], ["Sr", "4e", 0.2907, 0.1667, 0.687], ["P", "4e", 0.1607, 0.6932, 0.3324], ["P", "4e", 0.2915, 0.6318, 0.9346], ["P", "4e", 0.4307, 0.6017, 0.2829]], "relaxed_in": "r²SCAN", "starting_structure": "a calculated one from the Materials Project"}, "values": {"refractive_index_at_long_wavelengths": 2.9, "electronic_permittivity": 8.41, "refractive_index_at_589_nm": 3.61, "refractive_index_at_589_nm_by_polarisation": {"perpendicular to the bc plane": 3.19, "along b": 3.46, "along c": 4.11}, "birefringence_at_long_wavelengths": 0.394, "birefringence_at_589_nm": 0.92, "abbe_number": null, "onset_of_direct_absorption_at_1_per_μm_eV": 1.9, "onset_above_band_gap_eV": 0.46, "onset_of_direct_absorption_at_10_per_μm_eV": 2.23, "direct_absorption_at_589_nm_per_μm": 4.6, "efficiency_of_an_ideal_solar_cell_0.5_μm_thick_by_direct_absorption_percent": 19.2}, "ground_state": {"method": "r²SCAN", "program": "dft", "energy_above_hull_meV_per_atom": 0, "magnetic_order": "none"}, "notes_on_the_results": {"notes": ["Every transition is moved up by 0.42 eV, which makes the least direct gap 1.70 eV, as in HSE06. The band gap in HSE06 is 1.44 eV, and without phonons nothing is absorbed between the two.", "The transition across r²SCAN's least direct gap, at a point near k = (0, 0.11, 0), is weak: its Kane energy 2|p|²/m is 0.15 eV, as a mean over polarisations. The first transition at that point whose mean Kane energy is 1 eV or more lies 1.59 eV higher.", "Some polarisation reaches 1 per μm at 1.75 eV, and at 2.02 eV all of them do, a spread of 0.27 eV.", "Up to 9 eV, the mean ε₂, smoothed, has peaks of 10 at 3.4 eV and 11 at 4.4 eV.", "Light of 589 nm lies above the direct gap, so the index there is the real part of a complex one, which we haven't tested and which can change fast with the wavelength. The mean index rises by 0.0155 from 656 to 486 nm, for an Abbe number of 168.5, which doesn't count, since the crystal absorbs at or near those wavelengths.", "Sunlight (AM1.5G) offers 31.1 mA/cm² above the band gap of 1.44 eV, of which a film 500 nm thick on a mirror, with no reflection at its front, absorbs 18.4. With only the radiative loss of a perfect absorber with that gap, a film's efficiency would be 19.2%.", "The remaining notes are on the crystal's structure and ground state.", "At its size, the gap in r²SCAN is typically 20 to 40% too narrow, by our tests, and can be under half the real one."]}, "run_times": {"this_property": ["HSE06 single point with band energies (18 atoms, 40 k-points, bands at 5 k-points): 2.6 min on 32 vCPUs (AMD EPYC).", "r²SCAN single point with independent-particle optics, 2 runs (18 atoms, 40 k-points): 15 s (1 k-point for the optics, 57 empty bands) and 9.8 min (111 empty bands) on 4 vCPUs (AMD EPYC).", "Together these used 2.0 vCPU-hours."]}}